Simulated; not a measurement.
{"formula": "C4H6BCrF5N2", "space_group": "C2/c", "property": "Bader charges", "method": {"name": "r²SCAN+rVV10, with Bader's analysis of the density", "program": "our DFT code", "known_error": "In our tests on over 100 crystals, our DFT code's and VASP's mean charges of an element differed by 0.01 e in the median, and by about 0.3 e at most, in perchlorates, where our DFT code's match a calculation with all the electrons."}, "notes": ["Sites are numbered by element in the order of the structure's list, and are given only where an element's atoms differ by 0.05 e or more.", "A Bader charge is not an oxidation state: in a salt it's usually smaller, and in an alloy it also counts how the atoms share the space.", "Our own script averages the atoms' charges, and gives any maximum of the density on a bond between two like atoms of a non-metal or metalloid to those atoms.", "The remaining notes are on the crystal's structure and ground state.", "Without a U, the gap in r²SCAN+rVV10 of a compound with moments on an open d shell can be several times too narrow.", "r²SCAN+rVV10 can choose the wrong magnetic order, or give one to a crystal that really has none."], "caution": "Some of these results are doubtful; see the notes after them.", "values": {"mean_charges_e": null}, "structure": {"cell": {"a": 11.542, "b": 9.941, "c": 7.103, "beta": 91.32}, "sites": [["Cr", "4a", 0, 0, 0], ["B", "4e", 0, 0.3082, 0.25], ["C", "8f", 0.1668, 0.3239, 0.7541], ["C", "8f", 0.2423, 0.1089, 0.1421], ["N", "8f", 0.1666, 0.0581, 0.061], ["H", "8f", 0.0928, 0.3092, 0.8444], ["H", "8f", 0.141, 0.3844, 0.6323], ["H", "8f", 0.1985, 0.2261, 0.7082], ["F", "4e", 0, 0.9201, 0.25], ["F", "8f", 0.0503, 0.2247, 0.3918], ["F", "8f", 0.0865, 0.3867, 0.1732]], "relaxed_in": "r²SCAN+rVV10", "starting_structure": "a calculated one from the Open Quantum Materials Database"}, "ground_state": {"method": "r²SCAN+rVV10", "program": "our DFT code", "energy_above_hull_meV_per_atom": 231, "magnetic_order": "antiferromagnetic"}, "notes_on_the_results": {"notes": ["A run for this analysis departs from the ground state's: the energy differs by over 25 meV per atom and a moment differs by 1.40 μB. So one of the two isn't converged, or they are in different states. For that reason its figures, which follow, don't count as the crystal's values.", "Bader charges, in e, as each element's mean: Cr +1.64, B +2.52, C +0.54, N −1.44, H +0.13 and F −0.84.", "Where an element's atoms differ, their charges by site are: C1 +0.09, C2 +1.00, F1 −0.75, F2 −0.87 and F3 −0.86.", "The atoms' regions have mean volumes, in Å³, of: Cr 10.6, B 1.0, C 9.8, N 19.1, H 6.1 and F 15.3."]}, "run_times": {"this_property": ["Our DFT code, r²SCAN+rVV10 single point with Bader charges (38 atoms, 96 k-points, spin-polarised): 3.6 min on 16 vCPUs (AMD EPYC)."]}}